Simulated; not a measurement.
{"step": "Rh(CH2CHCHCH2)(Cp)* + O* → Rh(Cp)* + CH2CHCH(CH2)O*", "abbreviations": {"Cp": "cyclopentadienyl, C5H5"}, "face": "Rh(100)", "about": "Part of a network of reactions for the thermal atomic layer deposition of Rh on itself. The slab was cut from the crystal at rev-vdW-DF2's lattice (a = 3.811 Å), and is 7.6 Å thick, with its lowest 60% of atoms held. In rev-vdW-DF2 its surface energy is 14% above that of the lowest face that was tried, (111). In rev-vdW-DF2's tests of this slab with Cl, CO and an adatom, a finer k-mesh than the energies' moved an energy of adsorption by up to 0.01 eV (0.6%), a wider cell (where the site was the same) by 0.007 eV (0.4%), and more held layers by 0.02 eV (1.1%), where the percentages are of those energies' mean size.", "method": "Plane-wave PAW DFT in our DFT code. rev-vdW-DF2 made the structures and vibrations, from starts that learned potentials proposed, and r²SCAN+rVV10, optB88-vdW and RPBE are single points on those structures. optB88-vdW is close kin to rev-vdW-DF2, so their agreement shows little, and RPBE has no dispersion, so it binds large fragments too weakly. A star marks what is adsorbed. Each fragment is alone in its cell on a clean face, where a film that grows is crowded and rough. Energies are electronic, with no zero-point energy unless they say so. The slab is Rh125, with its lowest 75 atoms held, in a cell of 1.82 nm² by 25 Å, with a dipole correction. Its k-mesh is 2×2 shifted for structures and 3×3 shifted for energies, which are extrapolated from a Gaussian smearing of 0.2 eV. Each energy had a search for lower electronic states. rev-vdW-DF2's also tested for a magnet, and the other methods have spin only where it found one. Wavenumbers are with the slab held still, so by the reduced mass the stretch of a bond to one of its atoms is too low, by up to about half where that atom is much the lighter. Reactants and products are each at their lowest found, and apart, from runs that aren't among those timed here. For a metal complex that any cycle doses, a whole silane, H2, O2, O3 and N2O, that is only among the forms in which it lands from the gas. Atoms count as bonded within 1.22 times the sum of their covalent radii plus 0.1 Å, and hollows of different stacking aren't told apart.", "search": "The learned potential PET-MAD began 64 scans, and refined the lowest. Another learned potential climbed from 32 copies of the lowest tops. DFT tried 3 of the lowest paths, and a lower one may exist. Moves between sites and conformers are taken to be faster than the step. One calculator jumped between all these structures, which is the likely cause of any warning on its trajectory's energy.", "known_errors": ["Against 15 barriers of small molecules on Ru, Rh, Ir and NiAl, derived from measurements (three are those of functionals that match molecular beams, one of them RPBE), the mean absolute error was 0.41 eV (46% of the mean size) in rev-vdW-DF2, 0.50 (55%) in r²SCAN+rVV10, 0.35 (39%) in optB88-vdW and 0.16 (18%) in RPBE. On average rev-vdW-DF2 put the 7 from the gas 0.56 eV (77%) too low, the 5 splittings on the surface 0.29 eV (31%) too low and the 3 recombinations 0.28 eV (22%) too high. In rev-vdW-DF2, 29 differences between them of over 0.2 eV (0.87 on average) were 58% off, and 86% had the right sign. So rev-vdW-DF2 missed our pass mark (0.2 eV and 25%, with differences under 50% off and 85% right in sign). RPBE met it. Trends between faces are barely tested. No measured case had a halogen, a precursor or a large ligand, or was on Mo or a silicide.", "In all 26 whole reactions that were checked against tabulated enthalpies (of metal halides, carbonyls and RuO₄), all four methods put the way from the gaseous precursor to the film too far uphill, by a mean 1.6 to 1.9 eV a molecule (47% to 57% of the mean size). Their spread doesn't show this error, and how it's shared among the steps is unknown.", "A random 162 steps were searched again on PET-MAD alone, about three times as hard and from another seed. In rev-vdW-DF2 its top was over 0.1 eV lower (about 14% of a typical barrier) in 24, and that much higher in 11. Only 10 of the lower ones were converged saddles that lead to the products, and those were at most 0.5 eV lower.", "As a test of the program alone, VASP made r²SCAN+rVV10 single points on the same structures for 1099 steps of smaller fragments without spin. Its barriers differed from our DFT code's by a mean 0.004 eV (0.6% of their mean size), and by at most 0.03."], "outcome": "The top is a saddle that was converged on DFT's forces, with a negative curvature along its mode. DFT relaxations from its two sides gave the structures before and after it. Those could stop at 0.05 eV/Å, so either may be a shelf and no true minimum. It's the highest point of a path of several stages, not all of which DFT followed.", "reaction_energy_eV": {"rev-vdW-DF2": 0.31, "r²SCAN+rVV10": 0.48, "optB88-vdW": 0.13, "RPBE": -0.46, "range": "0.94 eV, 272% of their mean size (0.35 eV without RPBE)", "signs": "differ, but only by RPBE's"}, "in_rev-vdW-DF2": {"apart": {"Rh(CH2CHCHCH2)(Cp)*": "Rh to 4 Rh; C to 1 Rh (×5); C to 2 Rh (×2); H to 1 Rh", "O*": "O to 4 Rh", "Rh(Cp)*": "Rh to 4 Rh", "CH2CHCH(CH2)O*": "C to 1 Rh (×3); O to 2 Rh"}, "along_the_path": {"before": {"eV_against_the_top_on_the_structures_mesh": -1.29, "parting_Rh1–C5_Å": 2.15, "forming_C7–O22_Å": 1.46, "bonded": "Rh to 4 Rh; C to 1 Rh (×5); C to 2 Rh; H to 1 Rh; O to 2 Rh"}, "top": {"eV_against_the_top_on_the_structures_mesh": 0.0, "parting_Rh1–C5_Å": 3.89, "forming_C7–O22_Å": 1.45, "bonded": "Rh to 2 Rh; C to 1 Rh (×4); C to 2 Rh; H to 1 Rh; O to 2 Rh"}, "after": {"eV_against_the_top_on_the_structures_mesh": -0.8, "parting_Rh1–C5_Å": 4.78, "forming_C7–O22_Å": 1.45, "bonded": "Rh to 4 Rh; C to 1 Rh (×2); C to 2 Rh (×3); H to 1 Rh (×3); O to 2 Rh"}}, "at_the_top": {"bonds_to_the_slab_Å": {"Rh1–Rh(s)": [2.47, 2.5], "C2–Rh(s)": [2.18], "C5–Rh(s)": [2.17], "C9–Rh(s)": [2.12, 2.38], "H10–Rh(s)": [1.96], "C18–Rh(s)": [2.13], "C20–Rh(s)": [2.14], "O22–Rh(s)": [2.07, 2.09]}, "own_bonds_Å": {"C2–C5": 1.48, "C5–C7": 1.54, "C7–C9": 1.52, "C9–H10": 1.15, "Rh1–C12": 2.23, "Rh1–C14": 2.07, "C12–C14": 1.44, "Rh1–C16": 2.24, "C14–C16": 1.44, "C16–C18": 1.48, "C12–C20": 1.48, "C18–C20": 1.5, "C7–O22": 1.45}, "bader_charge_e": -0.79, "bader_charges_e": {"Rh1": 0.16, "C2": -0.15, "C5": -0.11, "C7": 0.47, "C9": -0.2, "C12": -0.07, "C14": -0.1, "C16": -0.07, "C18": -0.09, "C20": -0.09, "O22": -0.91}, "work_function_eV": {"clean": 5.37, "with_it": 4.55}, "d_band_centre_of_the_bonded_atoms_when_clean_eV": -1.69, "largest_move_of_a_slab_atom_Å": 0.23, "wavenumbers_cm-1": "63i 77 101 103 138 155 162 178 199 232 286 297 322 359 393 397 430 436 510 543 553 556 632 646 739 745 750 769 790 814 822 828 845 873 911 930 948 971 988 1014 1026 1036 1059 1098 1131 1193 1202 1224 1234 1268 1292 1315 1337 1344 1386 2435 2824 2891 2904 2907 2921 2954 2986 3084 3108 3112", "structure_Å": "Rh1 0.00 0.00 2.01; C2 0.41 4.93 2.00; H3 0.07 5.89 2.41; H4 1.37 4.63 2.44; C5 -0.59 3.84 2.05; H6 -0.25 2.93 2.56; C7 -2.08 4.12 2.33; H8 -2.34 4.00 3.41; C9 -2.53 5.47 1.81; H10 -3.67 5.52 1.94; H11 -2.16 6.30 2.43; C12 1.10 -1.68 2.98; H13 2.14 -1.50 3.25; C14 -0.03 -1.18 3.71; H15 -0.02 -0.61 4.64; C16 -1.18 -1.64 2.98; H17 -2.21 -1.42 3.25; C18 -0.81 -2.79 2.12; H19 -1.34 -3.73 2.31; C20 0.69 -2.81 2.12; H21 1.19 -3.78 2.31; O22 -2.72 3.02 1.63; Rh(s) -1.43 0.25 -0.02; Rh(s) 1.38 0.26 -0.02; Rh(s) 1.24 5.59 0.10; Rh(s) -1.24 2.92 0.19; Rh(s) -4.13 5.68 0.05; Rh(s) -1.45 5.68 0.00; Rh(s) -1.37 -2.46 0.09; Rh(s) 1.29 -2.47 0.10; Rh(s) -4.13 2.94 0.08"}}, "notes": ["Whatever has over nine atoms other than H is in a wider cell than the rest. Each energy is taken against its own cell's clean slab."], "notes_on_the_results": {"doubts": ["Rh(CH2CHCHCH2)(Cp)* has a ring that lies on the slab, and holds its Rh by only one carbon, so it's well on the way to splitting."]}, "run_times": ["a search for a fragment's poses with the learned potential PET-MAD (146 atoms): 1,762 s on 16 vCPUs (AMD EPYC).", "a search for a step's saddles with the learned potential PET-MAD (147 atoms): 6,191 s on 16 vCPUs (Intel Xeon).", "rev-vdW-DF2 search for a saddle and its ends in our DFT code, with the learned potential PET-MAD choosing the steps (147 atoms): 7,523 s on 16 vCPUs (AMD EPYC).", "rev-vdW-DF2 relaxation of a slab in our DFT code (125 atoms): 209 s on 16 vCPUs (Intel Xeon).", "a run of our DFT code that needed more memory, 2 runs (125 to 147 atoms): 533 to 912 s each on 16 vCPUs (Intel Xeon).", "rev-vdW-DF2 single point on a slab in our DFT code, with a search for lower electronic states, 2 runs (125 to 147 atoms): 568 to 1,073 s each on 32 vCPUs (AMD EPYC, Intel Xeon).", "r²SCAN+rVV10 single point on a slab in our DFT code, with a search for lower electronic states, 2 runs (125 to 147 atoms): 561 to 709 s each on 16 vCPUs (Intel Xeon).", "optB88-vdW single point on a slab in our DFT code, with a search for lower electronic states, 2 runs (125 to 147 atoms): 151 to 205 s each on 16 vCPUs (AMD EPYC, Intel Xeon).", "RPBE single point on a slab in our DFT code, with a search for lower electronic states, 2 runs (125 to 147 atoms): 271 to 285 s each on 16 vCPUs (Intel Xeon).", "rev-vdW-DF2 single point on a slab in our DFT code, with a search for lower electronic states (125 atoms): 210 s on 16 vCPUs (Intel Xeon).", "searches for saddles and their ends with a learned potential, and not DFT (147 atoms): 23 s on one shared H100.", "rev-vdW-DF2 force constants of an adsorbate by finite differences in our DFT code, 4 runs (147 atoms): 1,271 to 4,521 s each on 16 vCPUs (AMD EPYC, Intel Xeon)."]}